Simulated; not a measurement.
{"formula": "Sr2ZnGe2OS6", "space_group": "P-42_1m", "property": "elastic stiffness", "method": {"name": "r²SCAN, from the stresses under strains of about 1% with the atoms relaxed, at 0 K", "program": "dft", "known_error": "In our tests of r²SCAN on semiconductors and insulators without moments, the bulk modulus was typically 6% from the measured one (167 crystals), and the shear modulus 4%, mostly too high (57)."}, "notes": ["The constants are the independent ones, in Voigt's notation, with x along a and y in the plane of a and b.", "The first three moduli are a polycrystal's, as Hill's means of Reuss's and Voigt's bounds, and they give the sound speeds and the Debye temperature. The hydrostatic bulk modulus is a single crystal's, in the limit of zero pressure. The minimum conductivity is Cahill's estimate of what vibrations alone would carry in the same solid fully disordered, at high temperature, and isn't the crystal's.", "An elastically stable crystal can still have unstable vibrations.", "The remaining notes are on the crystal's structure and ground state.", "The gap in r²SCAN is typically 20 to 30% too narrow, by our tests."], "values": {"bulk_modulus_GPa": 49.6, "shear_modulus_GPa": 25.5, "young_modulus_GPa": 65.3, "poisson_ratio": 0.28, "elastically_stable": true, "elastic_constants_GPa": {"C11": 89.0, "C12": 38.1, "C13": 26.6, "C33": 86.4, "C44": 22.1, "C66": 26.8}, "density_g_per_cm3": 3.57, "hydrostatic_bulk_modulus_GPa": 49.4, "bulk_modulus_bounds_GPa": [49.4, 49.7], "shear_modulus_bounds_GPa": [25.2, 25.7], "universal_anisotropy_index": 0.11, "bulk_over_shear_modulus": 1.94, "young_moduli_along_x_y_z_GPa": [69.7, 69.7, 75.3], "linear_compressibilities_along_x_y_z_per_TPa": [6.25, 6.25, 7.73], "longitudinal_sound_speed_km_per_s": 4.84, "transverse_sound_speed_km_per_s": 2.67, "mean_sound_speed_km_per_s": 2.98, "debye_temperature_K": 312, "minimum_lattice_thermal_conductivity_W_per_m_K": 0.7}, "measured": ["Measured: density 3.61 g/cm³ (tetragonal, experimental density).", "Measured: density 3.588 g/cm³ (tetragonal, X-ray density)."], "structure": {"cell": {"a": 9.443, "c": 6.205}, "sites": [["Sr", "4e", 0.1584, 0.6584, 0.4998], ["Zn", "2a", 0, 0, 0], ["Ge", "4e", 0.3735, 0.8735, 0.0768], ["O", "2c", 0, 0.5, 0.8047], ["S", "4e", 0.3658, 0.8658, 0.7306], ["S", "8f", 0.0625, 0.1759, 0.7568]], "relaxed_in": "r²SCAN", "starting_structure": "a measured one from the Crystallography Open Database"}, "ground_state": {"method": "r²SCAN", "program": "dft", "energy_above_hull_meV_per_atom": 0, "magnetic_order": "none"}, "run_times": {"this_property": ["r²SCAN relaxation in a fixed cell for the elastic constants, 5 runs (24 atoms, 45 k-points): from 25 s (4 steps) to 62 s (6 steps) on 16 vCPUs (AMD EPYC), summing to 3.8 min."]}}